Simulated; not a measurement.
{"formula": "Ca2Mg12Pd7", "space_group": "P-6", "property": "relaxed structure and formation energy", "method": {"name": "r²SCAN", "program": "dft", "known_error": "On alloys and other crystals with few anions or none in our tests, it missed measured formation enthalpies by 0.05 eV per atom and volumes by 1.5% on average. Its competing phases and elements may have used any of our builds. Put on one zero, their energies agreed within 0.13 meV per atom in nine of ten, but about one magnetic run in fifty ended in another state."}, "notes": ["A learned potential took the relaxation's first steps, and DFT finished it. No distortion of lower symmetry was looked for, except any that an order of spins or orbitals brings, so the crystal may be unstable against one.", "The hull is built from a list of measured and predicted phases of these elements, in the same method. Most of those were relaxed by a learned potential and then loosely by DFT, which in a few left the potential's cell as it was.", "In our tests the cohesive energies of 22 transition metals missed by 0.4 eV per atom on average, and a compound carries its elements' errors in proportion.", "The states at the Fermi level are averaged over about 0.1 eV.", "A label such as Ca1 counts that element's sites, in the structure's order.", "The formation energy is relative to fcc Ca, hcp Mg and fcc Pd (ferromagnetic in r²SCAN, unlike the real metal; the moments lower that metal by about 10 meV per Pd atom).", "Our list of phases has no other structure of this formula, so none was compared."], "structure": {"cell": {"a": 10.814, "c": 4.11}, "sites": [["Ca", "1a", 0, 0, 0], ["Ca", "1d", "1/3", "2/3", 0.5], ["Mg", "3j", 0.1008, 0.3868, 0], ["Mg", "3j", 0.3891, 0.2132, 0], ["Mg", "3k", 0.0543, 0.7641, 0.5], ["Mg", "3k", 0.5404, 0.1153, 0.5], ["Pd", "1e", "2/3", "1/3", 0], ["Pd", "3j", 0.0737, 0.6163, 0], ["Pd", "3k", 0.2489, 0.044, 0.5]], "relaxed_in": "r²SCAN", "before_relaxation": {"source": "a calculated one from the Alexandria database", "space_group": "P-6", "cell": {"a": 11.075, "c": 3.989}, "sites": [["Ca", "1a", 0, 0, 0], ["Ca", "1d", "1/3", "2/3", 0.5], ["Mg", "3j", 0.101, 0.3889, 0], ["Mg", "3j", 0.3912, 0.2161, 0], ["Mg", "3k", 0.0541, 0.7672, 0.5], ["Mg", "3k", 0.5367, 0.1107, 0.5], ["Pd", "1e", "2/3", "1/3", 0], ["Pd", "3j", 0.0769, 0.6173, 0], ["Pd", "3k", 0.2454, 0.0432, 0.5]]}}, "values": {"formation_energy_eV_per_atom": -0.514, "energy_above_hull_meV_per_atom": 34, "cohesive_energy_eV_per_atom": 3.06, "band_gap_eV": 0.0, "states_at_fermi_level_per_eV_per_atom": 0.34, "unenhanced_sommerfeld_coefficient_mJ_per_K2_per_mol_of_atoms": 0.81, "density_g_per_cm3": 4.46, "volume_Å3_per_atom": 19.82, "magnetic_order": "none", "dimensions_of_bonding": 3, "is_polar": false, "nearest_neighbours_Å": {"Mg–Pd": 2.61, "Ca–Pd": 3.23}, "neighbours": {"Ca1": "6 Pd at 3.23 Å and 12 Mg (6 at 3.55, 3 at 3.65 and 3 at 3.76 Å)", "Ca2": "6 Pd at 3.30 Å and 9 Mg (6 at 3.48 and 3 at 3.66 Å)", "Mg1 and Mg3": "4 Pd at 2.64 to 2.76 Å, 5 Mg at 3.00 to 3.29 Å and 3 Ca at 3.48 to 3.76 Å", "Mg2": "4 Pd (1 at 2.61, 2 at 2.66 and 1 at 2.67 Å), 7 Mg at 3.00 to 3.16 Å and 1 Ca at 3.65 Å", "Mg4": "5 Pd (1 at 2.85, 2 at 2.90 and 2 at 2.91 Å) and 9 Mg at 3.12 to 3.55 Å", "Pd1": "9 Mg (3 at 2.61 and 6 at 2.90 Å) [tricapped trigonal prism]", "Pd2 and Pd3": "7 Mg at 2.64 to 2.91 Å and 2 Ca at 3.23 to 3.30 Å"}, "shortest_distances_of_other_pairs_Å": {"Pd–Pd": 3.91}, "lowest_mixture_of_other_formulas": [{"formula": "Mg2Pd", "space_group": "Fd-3m", "share_of_atoms": 0.714, "formation_energy_eV_per_atom": -0.528, "structure_is_from": "the Materials Project"}, {"formula": "CaMgPd", "space_group": "Pnma", "share_of_atoms": 0.286, "formation_energy_eV_per_atom": -0.6, "structure_is_from": "the Materials Project"}], "energy_above_that_mixture_meV_per_atom": 34}, "notes_on_the_results": {"notes": ["The relaxed crystal is itself among the listed phases, one from Alexandria.", "No lower state came from starting with parallel spins."]}, "run_times": {"relaxation_and_ground_state": ["The learned potential PET-MAD, first guess at the structure, which DFT may not use (21 atoms): 10 s on 4 vCPUs (AMD EPYC).", "r²SCAN single point (21 atoms, 54 k-points, spin-polarised): 84 s on 4 vCPUs (Intel Xeon).", "r²SCAN single point, 4 runs (21 atoms): from 13 s (144 k-points, light settings) to 30 s (300 k-points) on 16 vCPUs (Intel Xeon), summing to 82 s.", "r²SCAN relaxation (21 atoms, 144 k-points, 4 steps): 30 s on 16 vCPUs (Intel Xeon).", "r²SCAN single point with band energies (21 atoms, 160 k-points, bands at 72 k-points): 78 s on 16 vCPUs (Intel Xeon).", "Together these used 57 vCPU-minutes."]}}